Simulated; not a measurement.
{"film": "hydrogenated amorphous silicon carbonitride (SiCN:H) with 39% H", "guest": "Ag", "charge": "+1", "method": "Plane-wave PAW DFT in our DFT code, at Γ, in fixed periodic cells with one added atom of the guest. Many starts were proposed by a learned potential, and r²SCAN found every structure here, with a cutoff of 330 eV, coarse grids and a held total spin. Energies are single points at those structures, with a free spin and the program's search for lower electronic states, in r²SCAN, r²SCAN+rVV10 and PBEsol at 570 eV, and in HSE06 and DD-PBE0 at 510 eV. (The cutoffs are smooth, and the program's warnings quote their upper ends, 10% higher.) Another method may prefer another site, spin or path than r²SCAN's. DD-PBE0 is PBE0 with 1/ε∞ of exact exchange, here 0.3. A full shell with a wide gap was tested for a magnetic state only in r²SCAN. There is no spin–orbit coupling, and no thermal or zero-point term. A cell's highest filled and lowest empty Kohn–Sham levels are given where they lie at the guest, shifted for its images, which can put them outside the gap.", "cells": "The film is modelled by 5 periodic cells, with no surface, which were chosen from 12 for a low energy and a wide gap. Each was built from chosen groups, with no dangling bond, by Wooten, Winer and Weaire's bond switching on our own rough springs, at a chosen 1.9 g/cm³, so its chemistry is assumed, and a deposited film has more defects. The learned potential PET-MAD-S 1.6 then relaxed each, with or without a brief anneal, and kept whichever of 50 or more local disturbances lowered it, and r²SCAN+rVV10 relaxed it to zero stress. This record uses 4 of them.", "check_against_measurements": "This film and charge haven't been checked. In the method's main check, which it missed, singly charged ions' barriers in SiO₂ and As₂Se₃ were about a quarter too low. Six looser comparisons were from 56% too low to 31% too high, and four disputed or doubtful measurements were missed by factors of 2 to 9.", "known_errors": "Cells' barriers scatter by a median 21% of their mean. A missed chain leaves a barrier too high, and a missed site too low. Searched twice as hard from another seed, 11 barriers under 2.8 eV moved by a mean of 7% (37% at worst). Higher ones are usually too high: 11 moved by a mean of 12% (39% at worst), mostly downwards. The RPA, at r²SCAN's structures, differed from 113 full shells' barriers by a mean of 4%, and VASP's r²SCAN from 14 barriers by 1%. In cells four times as large, 9 barriers at charge +1 moved by a mean of 1.4%, and 3 other saddles weren't found again. Real films have rarer and deeper traps, and other defects, than a few small cells do.", "film_alone": {"atoms_in_a_cell": {"Si": 36, "N": 22, "C": 28, "H": 54}, "density_g_per_cm3": 1.89, "r²SCAN_permittivity_at_Γ_as_a_median_of_three_cells": {"static": 4.92, "optical": 3.31}, "gap_at_Γ_eV": {"r²SCAN": 4.04, "r²SCAN+rVV10": 3.95, "PBEsol": 3.52, "HSE06": 4.76, "DD-PBE0": 5.89}}, "definitions": "A cell's barrier is the highest top on the lowest chain of hops found that takes the guest from its lowest site to a site at least 10 Å away, and counts from the lowest site. The search, in r²SCAN, pulled the guest from the low sites in many directions, ran elastic bands between some of them, converged the saddles that mattered, and relaxed to both sides of each. The other methods were run only at the first site and r²SCAN's one or two highest tops, so they can miss their own highest. It's that atom's own barrier, with no field and no other defect. The charge is the whole cell's, and the barrier has no correction for its images. The film's strain energy is that of its atoms as they stand, with the guest taken away, over the untouched film. Its lasting change compares the last site with the first, each emptied and relaxed. Two of the film's atoms count as bonded up to 0.33 Å over their covalent radii's sum, unless both are Si, Ge, B or P and they share two or more N, O or C neighbours. A bond is listed as broken or made only if their distance also changes by over 0.5 Å, and a metal's contacts with metals, Si or Ge aren't listed.", "this_charge's_mean_energy_over_the_stablest_at_mid-gap_eV": {"r²SCAN": 0.35, "HSE06": 0.0}, "mean_barrier_eV": {"r²SCAN": 1.14, "r²SCAN+rVV10": 1.18, "PBEsol": 1.17, "HSE06": 1.11, "DD-PBE0": 1.13}, "methods_spread_percent_of_r²SCAN's": 6, "methods_agree_on_the_cells'_order": false, "rates": {"about": "log₁₀ of the rate a second of such a move, from each method's mean barrier, with an assumed prefactor of 10¹³ a second, no field, and the film and the charge unchanged. An error of 0.2 eV is 1.5 powers of ten at 400 °C.", "100 °C": {"r²SCAN": -2.4, "r²SCAN+rVV10": -2.9, "PBEsol": -2.8, "HSE06": -2.0, "DD-PBE0": -2.3, "r²SCAN's_slowest_and_fastest_cells": [-4.6, 0.4]}, "400 °C": {"r²SCAN": 4.5, "r²SCAN+rVV10": 4.2, "PBEsol": 4.2, "HSE06": 4.7, "DD-PBE0": 4.5, "r²SCAN's_slowest_and_fastest_cells": [3.2, 6.0]}}, "by_cell": {"cell 1": {"search": "150 pulls and 14 bands met 54 sites and 27 converged saddles, in 9,227 force calls, of which the last 4,053 gained little or nothing.", "barrier_eV": {"r²SCAN": 0.94, "r²SCAN+rVV10": 0.95, "PBEsol": 0.95, "HSE06": 0.95, "DD-PBE0": 0.98, "RPA on r²SCAN's orbitals, at Γ only, with a screening cutoff of 400 eV": 1.1}, "r²SCAN": {"lowest_site": {"film's_bonds_changed": "none", "neighbours_Å": "H 2.21, N 2.29, N 2.38, N 2.59, Si 2.87", "guest's_Bader_charge_e": 0.57, "cell's_moment_μB": 0, "film's_strain_energy_eV": 0.39, "atoms_within_3.6_Å_of_the_guest_xyz": "H -0.14 1.22 1.83; N 1.05 -1.56 1.31; N 1.74 0.50 -1.55; H 1.03 2.08 0.72; H -1.52 1.56 -1.10; N -1.99 -1.59 -0.49; C 0.61 2.03 1.73; Si -1.78 -0.80 -2.10; H -2.77 -1.03 -0.13; C -2.21 0.99 -1.72; H 2.30 1.34 -1.41; N -0.23 -0.88 -2.95; N 1.56 -2.24 -1.44; Si 1.19 -2.91 0.10; Si 0.83 0.51 -3.06; Si 2.77 -0.95 -1.38; Si 2.66 -1.02 1.84; H -2.17 -1.29 2.33; Si 0.08 -2.17 2.67; H 0.07 2.97 1.89; H -3.19 1.01 -1.22; Si -1.88 -2.98 0.62"}, "highest_top": {"distance_from_the_lowest_site_Å": 5.7, "film's_bonds_changed_since_then": "none", "neighbours_Å": "H 1.79, H 2.01, N 2.59, N 2.62, Si 2.79", "guest's_Bader_charge_e": 0.53, "cell's_moment_μB": 0, "lowest_empty_level": {"over_the_film's_valence_edge_eV": 2.69, "share_on_the_guest": 0.28}, "film's_strain_energy_eV": 0.85, "atoms_within_3.6_Å_of_the_guest_xyz": "H -0.61 -0.32 -1.66; H 1.50 0.97 0.93; C 0.98 1.53 1.75; H 1.25 -1.89 -1.13; N -1.98 1.32 1.02; N -2.03 -1.51 0.68; Si 0.13 -1.64 -2.08; Si -0.80 1.27 2.36; N 0.49 -2.49 1.55; Si -1.06 -1.87 2.17; Si -3.02 -0.06 0.75; H 1.11 2.58 1.49; H 1.60 1.31 2.62; C -1.10 -0.35 3.19"}, "hops": [{"top_eV": 0.91, "neighbours_at_the_top_Å": "H 2.08, N 2.24, Si 3.13", "next_site_eV": 0.35, "neighbours_there_Å": "H 2.20, N 2.43, N 2.44", "guest_moves_Å": 4.7, "film's_largest_move_Å": 0.8}, {"top_eV": 0.94, "neighbours_at_the_top_Å": "H 1.79, H 2.01, N 2.59, N 2.62, Si 2.79", "next_site_eV": 0.31, "neighbours_there_Å": "H 1.78, N 2.38, N 2.58, Si 2.99", "guest_moves_Å": 5.6, "film's_largest_move_Å": 1.9, "lesser_sites_passed": 4}, {"top_eV": 0.78, "top_is": "the highest point of a pull or a band, as no saddle converged", "neighbours_at_the_top_Å": "H 1.77, H 2.18, N 2.24, C 2.77, Si 2.83", "next_site_eV": 0.22, "neighbours_there_Å": "H 1.84, H 1.96, H 2.15, N 2.49, N 2.76", "guest_moves_Å": 3.7, "film's_largest_move_Å": 2.2, "lesser_sites_passed": 1}, {"top_eV": 0.54, "neighbours_at_the_top_Å": "H 1.80, H 1.83, H 1.94, H 2.15, H 2.23", "next_site_eV": 0.32, "neighbours_there_Å": "H 1.91, H 1.92, H 2.09, N 2.54", "guest_moves_Å": 0.2, "film's_largest_move_Å": 2.5}, {"top_eV": 0.84, "neighbours_at_the_top_Å": "H 2.02, N 2.30, N 2.71", "next_site_eV": 0.69, "neighbours_there_Å": "H 1.98, H 2.04, N 2.29", "guest_moves_Å": 3.9, "film's_largest_move_Å": 1.3}], "film's_bonds_changed_at_the_end": "none", "lasting_change_in_the_film_eV": 0.0}}, "cell 2": {"search": "132 pulls and 8 bands met 47 sites and 21 converged saddles, in 6,997 force calls, of which the last 3,964 gained little or nothing.", "barrier_eV": {"r²SCAN": 1.3, "r²SCAN+rVV10": 1.38, "PBEsol": 1.42, "HSE06": 1.14, "DD-PBE0": 1.13}, "r²SCAN": {"lowest_site": {"film's_bonds_changed": {"broken": {"Si–C": 1}, "made": {"Si–N": 1}}, "neighbours_Å": "C 2.31, H 2.33, N 2.41", "guest's_Bader_charge_e": 0.48, "cell's_moment_μB": 0, "highest_filled_level": {"over_the_film's_valence_edge_eV": -0.25, "share_on_the_guest": 0.15}, "film's_strain_energy_eV": 0.59, "atoms_within_3.6_Å_of_the_guest_xyz": "C -1.74 1.36 0.66; H 0.88 1.94 0.94; H -0.23 -1.62 1.76; N -0.05 -1.11 -2.14; H 1.25 1.64 -1.29; Si -0.49 2.23 1.56; N -2.41 -1.46 -0.35; Si -1.22 -2.25 -1.36; Si -0.32 0.55 -2.93; C 1.20 1.55 -2.38; C -1.08 -1.61 2.46; H 2.28 -0.54 2.15; Si -2.46 1.80 -0.95; H 2.35 -2.04 -0.70; N -1.85 1.17 -2.48; Si -2.59 -1.64 1.37; N -0.56 -3.43 -0.22; N 1.82 -0.29 3.02; N -0.44 1.58 3.18; N 2.67 -1.77 -1.62"}, "highest_top": {"distance_from_the_lowest_site_Å": 10.3, "film's_bonds_changed_since_then": {"broken": {"Si–N": 1}, "made": {"Si–C": 1}}, "neighbours_Å": "H 2.21, H 2.26, H 2.32, N 2.49", "guest's_Bader_charge_e": 0.62, "cell's_moment_μB": 0, "lowest_empty_level": {"over_the_film's_valence_edge_eV": 1.1, "share_on_the_guest": 0.49}, "film's_strain_energy_eV": 0.32, "atoms_within_3.6_Å_of_the_guest_xyz": "H 1.03 -0.52 -1.89; H 2.15 0.28 -0.64; H -1.37 -1.06 1.54; C 1.81 0.22 -1.69; N -0.35 -2.44 -0.31; H 0.71 0.80 2.37; Si -0.43 -2.23 1.40; H 1.53 1.20 -2.08; N 1.05 -1.79 2.18; Si 1.18 -3.06 -0.85; N 2.55 -2.27 -0.04; C 0.47 0.60 3.42"}, "hops": [{"top_eV": 0.65, "neighbours_at_the_top_Å": "H 2.05, H 2.36, N 2.40, C 2.51", "next_site_eV": 0.31, "neighbours_there_Å": "H 2.06, N 2.42, N 2.65", "guest_moves_Å": 1.4, "film's_largest_move_Å": 1.0}, {"top_eV": 1.07, "neighbours_at_the_top_Å": "H 1.93, H 1.99, H 2.01, N 2.41", "next_site_eV": 0.46, "neighbours_there_Å": "H 2.02, H 2.25, N 2.32, N 2.56", "guest_moves_Å": 5.1, "film's_largest_move_Å": 0.6, "lesser_sites_passed": 4}, {"top_eV": 1.2, "neighbours_at_the_top_Å": "H 1.89, H 2.10", "next_site_eV": 0.75, "neighbours_there_Å": "H 1.73, H 1.77, H 2.23", "guest_moves_Å": 3.6, "film's_largest_move_Å": 0.4}, {"top_eV": 1.18, "neighbours_at_the_top_Å": "H 1.82, H 2.11, H 2.35", "next_site_eV": 0.81, "neighbours_there_Å": "H 1.98, H 2.25, N 2.38", "guest_moves_Å": 3.6, "film's_largest_move_Å": 0.9, "lesser_sites_passed": 1}, {"top_eV": 1.3, "neighbours_at_the_top_Å": "H 2.21, H 2.26, H 2.32, N 2.49", "next_site_eV": 1.05, "neighbours_there_Å": "H 2.06, N 2.27, H 2.28, Si 2.88", "guest_moves_Å": 4.3, "film's_largest_move_Å": 1.3}], "film's_bonds_changed_at_the_end": {"broken": {"Si–N": 1}, "made": {"Si–C": 1}}, "lasting_change_in_the_film_eV": -0.26}}, "cell 3": {"search": "108 pulls and 11 bands met 31 sites and 16 converged saddles, in 5,250 force calls, of which the last 3,941 gained little or nothing.", "barrier_eV": {"r²SCAN": 1.2, "r²SCAN+rVV10": 1.21, "PBEsol": 1.22, "HSE06": 1.22, "DD-PBE0": 1.22}, "r²SCAN": {"lowest_site": {"film's_bonds_changed": "none", "neighbours_Å": "N 2.15, N 2.20", "guest's_Bader_charge_e": 0.54, "cell's_moment_μB": 0, "film's_strain_energy_eV": 0.53, "atoms_within_3.6_Å_of_the_guest_xyz": "N 1.55 -0.49 -1.41; N -1.35 -0.11 1.73; H 1.35 2.02 0.53; H 2.06 0.08 1.51; H -2.23 0.20 1.31; H -1.53 -2.23 0.30; Si -1.35 -1.90 1.75; C 2.63 -0.77 1.12; Si 3.17 -0.36 -0.60; Si 1.74 -2.43 1.28; Si 1.57 0.45 -2.88; Si 1.98 -2.22 -1.68; H -0.23 3.31 -0.95; N 1.44 -3.14 -0.33; C 1.96 2.90 0.28; N 1.70 2.02 -2.36; C 0.23 -2.59 2.43; H -0.47 2.84 2.09; Si -1.19 0.77 3.28"}, "highest_top": {"distance_from_the_lowest_site_Å": 7.3, "film's_bonds_changed_since_then": "none", "neighbours_Å": "H 1.93, H 2.03, N 2.31", "guest's_Bader_charge_e": 0.57, "cell's_moment_μB": 0, "film's_strain_energy_eV": 0.79, "atoms_within_3.6_Å_of_the_guest_xyz": "H 0.67 -1.03 -1.48; H -0.95 0.01 1.79; N -1.40 1.84 -0.07; H 2.02 -1.28 -0.22; H 2.03 0.61 1.26; C 1.76 -1.20 -1.27; H 1.35 2.09 0.52; H -1.38 -2.13 -0.96; Si -1.96 1.14 1.50; H -0.76 2.62 0.01; H -0.01 2.23 1.72; C 2.18 1.68 1.09; H -1.32 0.24 -2.78; N -2.36 -2.02 -0.69; H 1.89 -2.21 -1.66; Si -2.48 2.02 -1.50; N -3.37 0.29 1.09; Si 2.62 0.04 -2.40"}, "hops": [{"top_eV": 0.91, "neighbours_at_the_top_Å": "H 2.25, N 2.53", "next_site_eV": 0.73, "neighbours_there_Å": "H 2.12, N 2.27, H 2.28, N 2.43", "guest_moves_Å": 5.6, "film's_largest_move_Å": 1.4, "lesser_sites_passed": 2}, {"top_eV": 1.2, "neighbours_at_the_top_Å": "H 1.93, H 2.03, N 2.31", "next_site_eV": 0.66, "neighbours_there_Å": "H 1.77, N 2.16", "guest_moves_Å": 3.9, "film's_largest_move_Å": 1.9, "lesser_sites_passed": 1}, {"top_eV": 0.9, "neighbours_at_the_top_Å": "H 1.95, N 2.29, N 2.38", "next_site_eV": 0.76, "neighbours_there_Å": "H 1.91, N 2.28, H 2.29, N 2.56, N 2.72, Si 2.83", "guest_moves_Å": 2.6, "film's_largest_move_Å": 1.2}], "film's_bonds_changed_at_the_end": "none", "lasting_change_in_the_film_eV": 0.0}}, "cell 4": {"search": "115 pulls and 10 bands met 54 sites and 20 converged saddles, in 6,348 force calls, of which the last 3,875 gained little or nothing.", "barrier_eV": {"r²SCAN": 1.14, "r²SCAN+rVV10": 1.17, "PBEsol": 1.1, "HSE06": 1.14, "DD-PBE0": 1.18}, "r²SCAN": {"lowest_site": {"film's_bonds_changed": "none", "neighbours_Å": "H 2.34, N 2.35, N 2.40", "guest's_Bader_charge_e": 0.61, "cell's_moment_μB": 0, "lowest_empty_level": {"over_the_film's_valence_edge_eV": 2.05, "share_on_the_guest": 0.42}, "film's_strain_energy_eV": 0.18, "atoms_within_3.6_Å_of_the_guest_xyz": "H 1.18 -1.01 1.75; N -0.32 1.29 -1.94; N -0.61 -2.28 -0.46; N -2.52 -0.37 -1.34; H 2.19 -0.69 -1.90; Si 0.19 -2.26 -2.04; Si -1.52 0.22 -2.66; H -0.15 -0.94 2.96; H -1.94 1.84 1.64; H -2.58 -0.98 1.48; Si -2.34 -1.98 -0.69; H 2.24 1.41 -1.75; C 0.87 -1.30 2.77; H -3.11 0.27 -0.85; C 2.03 -1.76 -1.91; N -0.70 3.32 -0.04; Si 1.20 1.49 -2.81; H 2.43 -2.16 -0.98; Si -1.29 2.74 -1.57; H 0.24 1.38 3.16; Si -0.96 2.97 1.67"}, "highest_top": {"distance_from_the_lowest_site_Å": 7.5, "film's_bonds_changed_since_then": "none", "neighbours_Å": "H 1.84, H 2.04, H 2.25", "guest's_Bader_charge_e": 0.56, "cell's_moment_μB": 0, "lowest_empty_level": {"over_the_film's_valence_edge_eV": 1.07, "share_on_the_guest": 0.36}, "film's_strain_energy_eV": 0.37, "atoms_within_3.6_Å_of_the_guest_xyz": "H -1.27 -0.89 0.99; H 0.91 1.73 -0.58; H -0.60 1.78 1.23; H 1.95 -1.49 0.15; H -1.84 -1.30 -1.73; C 1.76 2.01 -1.26; H 1.66 1.43 -2.19; C -0.57 2.18 2.26; H -2.91 0.96 0.89; N -2.13 -0.71 -2.50; Si -2.00 -1.70 2.14; C 2.79 -1.92 0.74; H 2.56 -1.73 1.80"}, "hops": [{"top_eV": 0.6, "neighbours_at_the_top_Å": "H 1.96, H 2.27, N 2.34", "next_site_eV": 0.45, "neighbours_there_Å": "H 2.17, N 2.19, H 2.28", "guest_moves_Å": 5.6, "film's_largest_move_Å": 0.9, "lesser_sites_passed": 2}, {"top_eV": 1.14, "neighbours_at_the_top_Å": "H 1.84, H 2.04, H 2.25", "next_site_eV": 0.21, "neighbours_there_Å": "C 2.14, Si 2.47", "guest_moves_Å": 4.4, "film's_largest_move_Å": 1.7, "lesser_sites_passed": 1}, {"top_eV": 0.99, "neighbours_at_the_top_Å": "C 2.54, N 2.60, Si 2.85, Si 2.88", "next_site_eV": 0.79, "neighbours_there_Å": "H 2.02, N 2.36", "guest_moves_Å": 2.7, "film's_largest_move_Å": 1.0}], "film's_bonds_changed_at_the_end": "none", "lasting_change_in_the_film_eV": 0.07}}}, "run_times": ["further relaxations at one charge, in r²SCAN at the searches' cutoff, in our DFT code, 4 runs (141 atoms): 58 to 66 s each on one H100.", "a stretch of the search for hops, in r²SCAN at the searches' cutoff, in our DFT code, 4 runs (141 atoms): 517 to 990 s each on one H100.", "single points in r²SCAN, with the search for lower states, in our DFT code, 12 runs (140 to 141 atoms): 36 to 476 s each on 8 vCPUs (AMD EPYC 9755).", "single points in r²SCAN, then r²SCAN+rVV10, then PBEsol, with the search for lower states, in our DFT code, 11 runs (141 atoms): 83 to 140 s each on 8 vCPUs (AMD EPYC 9755).", "single points in HSE06, then DD-PBE0, with the search for lower states, in our DFT code, 11 runs (141 atoms): 14 to 31 s each on one H100.", "relaxations of the film with the guest taken out, in r²SCAN at the searches' cutoff, in our DFT code, 4 runs (140 atoms): 150 to 289 s each on 4 vCPUs (AMD EPYC 9755).", "single point with r²SCAN, then the RPA, in our DFT code, 3 runs (141 atoms): 44 to 46 s each on one H100.", "bands that could complete a lower chain, in r²SCAN at the searches' cutoff, in our DFT code, 3 runs (141 atoms): 19 to 55 s each on one H100."]}